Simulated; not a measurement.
{"formula": "Y12Ga9Ge11", "space_group": "Amm2", "property": "relaxed structure and formation energy", "method": {"name": "r²SCAN", "program": "dft", "known_error": "On alloys and other crystals with few anions or none in our tests, it missed measured formation enthalpies by 0.05 eV per atom and volumes by 1.5% on average. Its competing phases and elements may have used any of our builds. Put on one zero, their energies agreed within 0.13 meV per atom in nine of ten, but about one magnetic run in fifty ended in another state."}, "notes": ["A learned potential took the relaxation's first steps, and DFT finished it. No distortion of lower symmetry was looked for, except any that an order of spins or orbitals brings, so the crystal may be unstable against one.", "The hull is built from a list of measured and predicted phases of these elements, in the same method. Most of those were relaxed by a learned potential and then loosely by DFT, which in a few left the potential's cell as it was.", "In our tests the cohesive energies of 22 transition metals missed by 0.4 eV per atom on average, and a compound carries its elements' errors in proportion.", "The states at the Fermi level are averaged over about 0.1 eV.", "A label such as Y1 counts that element's sites, in the structure's order.", "The formation energy is relative to hcp Y (ferromagnetic in r²SCAN, unlike the real metal; the moments lower that metal by about 40 meV per Y atom), α-Ga and diamond Ge.", "Our list of phases has no other structure of this formula, so none was compared."], "values": {"formation_energy_eV_per_atom": -0.806, "energy_above_hull_meV_per_atom": 2, "cohesive_energy_eV_per_atom": 4.48, "band_gap_eV": 0.0, "states_at_fermi_level_per_eV_per_atom": 0.28, "unenhanced_sommerfeld_coefficient_mJ_per_K2_per_mol_of_atoms": 0.67, "density_g_per_cm3": 6.21, "volume_Å3_per_atom": 20.84, "magnetic_order": "none", "dimensions_of_bonding": 3, "is_polar": true, "nearest_neighbours_Å": {"Ge–Ge": 2.62, "Ga–Ge": 2.63, "Y–Ga": 2.85, "Y–Ge": 2.92}, "neighbours": {"Y1": "5 Ga (2 at 2.85, 1 at 2.93 and 2 at 3.15 Å) and 4 Ge (2 at 3.00 and 2 at 3.32 Å)", "Y2 and Y3": "4 Ga at 2.86 to 3.15 Å and 5 Ge at 2.92 to 3.32 Å", "Y4": "5 Ge at 2.98 to 3.22 Å and 5 Ga at 3.03 to 3.19 Å", "Y5": "6 Ge at 2.98 to 3.24 Å and 4 Ga (2 at 3.10 and 2 at 3.17 Å)", "Ga1": "2 Ge at 2.64 Å, 2 Ga at 2.72 Å and 5 Y (1 at 2.93 and 4 at 3.03 Å)", "Ga2": "2 Ge at 2.63 Å, 2 Ga at 2.72 and 2.90 Å and 6 Y at 2.89 to 3.19 Å", "Ga3, Ga4 and Ga5": "3 Ge at 2.65 to 2.79 Å, 6 Y at 2.85 to 3.17 Å and 1 Ga at 2.82 to 2.90 Å", "Ge1 and Ge2": "2 Ge at 2.62 Å, 2 Ga at 2.78 to 2.79 Å and 5 Y at 2.92 to 3.03 Å", "Ge3": "3 Ga (2 at 2.63 and 1 at 2.64 Å) and 6 Y at 2.98 to 3.32 Å", "Ge4 and Ge5": "1 Ge at 2.62 Å, 2 Ga at 2.65 Å and 6 Y at 2.98 to 3.32 Å"}, "shortest_distances_of_other_pairs_Å": {"Y–Y": 3.73}, "lowest_mixture_of_other_formulas": [{"formula": "Y2Ge3", "space_group": "Fmmm", "share_of_atoms": 0.547, "formation_energy_eV_per_atom": -0.826, "structure_is_from": "our own calculations"}, {"formula": "YGa2", "space_group": "P6/mmm", "share_of_atoms": 0.422, "formation_energy_eV_per_atom": -0.773, "structure_is_from": "the Materials Project"}, {"formula": "YGe", "space_group": "Cmcm", "share_of_atoms": 0.031, "formation_energy_eV_per_atom": -0.977, "structure_is_from": "the Materials Project"}], "energy_above_that_mixture_meV_per_atom": 2}, "structure": {"cell": {"a": 18.877, "b": 9.408, "c": 7.51}, "sites": [["Y", "2a", 0, 0, -0.0064], ["Y", "2b", 0.5, 0, 0], ["Y", "4c", 0.2491, 0, 0.6789], ["Y", "8f", 0.1247, 0.1992, 0.3363], ["Y", "8f", 0.3747, 0.1982, 0.3396], ["Ga", "2a", 0, 0, 0.3833], ["Ga", "4c", 0.0966, 0, 0.6524], ["Ga", "4c", 0.1507, 0, 0.0145], ["Ga", "4c", 0.3487, 0, 0.0159], ["Ga", "4c", 0.4005, 0, 0.6637], ["Ge", "2b", 0.5, 0, 0.3893], ["Ge", "4c", 0.2497, 0, 0.2892], ["Ge", "4d", 0, 0.2, 0.629], ["Ge", "4e", 0.5, 0.1979, 0.6345], ["Ge", "8f", 0.2495, 0.1985, 0.0442]], "relaxed_in": "r²SCAN", "before_relaxation": {"source": "a guess, made by putting other elements into another crystal's structure, and relaxing or resizing it with learned potentials", "space_group": "Amm2", "cell": {"a": 18.945, "b": 9.42, "c": 7.514}, "sites": [["Y", "2a", 0, 0, 0], ["Y", "2b", 0.5, 0, 0.004], ["Y", "4c", 0.2498, 0, 0.6703], ["Y", "8f", 0.125, 0.197, 0.3359], ["Y", "8f", 0.3749, 0.1966, 0.3368], ["Ga", "2a", 0, 0, 0.3883], ["Ga", "4c", 0.0968, 0, 0.6596], ["Ga", "4c", 0.1511, 0, 0.0067], ["Ga", "4c", 0.3482, 0, 0.0076], ["Ga", "4c", 0.4018, 0, 0.6669], ["Ge", "2b", 0.5, 0, 0.3905], ["Ge", "4c", 0.2502, 0, 0.2831], ["Ge", "4d", 0, 0.1999, 0.6306], ["Ge", "4e", 0.5, 0.1987, 0.6294], ["Ge", "8f", 0.2496, 0.1983, 0.0434]]}}, "notes_on_the_results": {"notes": ["The relaxed crystal is itself among the listed phases, one built by analogy with a form of Er₁₂Ga₉Ge₁₁.", "No lower state came from starting with parallel spins."]}, "run_times": {"relaxation_and_ground_state": ["The learned potential PET-MAD, first guess at the structure, which DFT may not use (32 atoms): 15 s on 4 vCPUs (AMD EPYC).", "r²SCAN single point (32 atoms, 16 k-points, spin-polarised): 2.1 min on 4 vCPUs (Intel Xeon).", "r²SCAN single point, 4 runs (32 atoms): from 12 s (50 k-points, light settings) to 54 s (50 k-points, spin-polarised, light settings) on 16 vCPUs (Intel Xeon), summing to 2.7 min.", "r²SCAN relaxation (32 atoms, 72 k-points, 5 steps): 84 s on 16 vCPUs (Intel Xeon).", "r²SCAN single point with band energies (32 atoms, 96 k-points, bands at 93 k-points): 2.0 min on 16 vCPUs (Intel Xeon).", "Together these used 1.8 vCPU-hours."]}}